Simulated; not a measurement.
{"step": "H2* + O* → OH* + H*", "face": "Mo₅Si₃(110)", "about": "Part of a network of reactions for the thermal atomic layer deposition of Mo5Si3 on itself. The slab was cut from the crystal at rev-vdW-DF2's lattice (a = 9.661, c = 4.905 Å), and is 6.8 Å thick, with its lowest 39% of atoms held and Si outermost. In rev-vdW-DF2 it had the lowest surface energy of 18 endings of 3 low-index faces that aren't polar, each in its smallest cell, at chemical potentials midway between those of the film's equilibria with its two neighbouring solids. In rev-vdW-DF2's tests of this slab with Cl, CO and an adatom, a finer k-mesh than the energies' moved an energy of adsorption by up to 0.01 eV (0.7%), a wider cell (where the site was the same) by 0.010 eV (0.5%), and more held layers by 0.11 eV (5.8%), where the percentages are of those energies' mean size.", "method": "Plane-wave PAW DFT in our DFT code. rev-vdW-DF2 made the structures and vibrations, from starts that learned potentials proposed, and r²SCAN+rVV10, optB88-vdW and RPBE are single points on those structures. optB88-vdW is close kin to rev-vdW-DF2, so their agreement shows little, and RPBE has no dispersion, so it binds large fragments too weakly. A star marks what is adsorbed. Each fragment is alone in its cell on a clean face, where a film that grows is crowded and rough. Energies are electronic, with no zero-point energy unless they say so. The slab is Mo30Si24, with its lowest 21 atoms held, in a cell of 1.01 nm² by 25 Å, with a dipole correction. Its k-mesh is 2×2 shifted for structures and 3×3 for energies, which are extrapolated from a Gaussian smearing of 0.2 eV. Each energy had a search for lower electronic states. rev-vdW-DF2's also tested for a magnet, and the other methods have spin only where it found one. Wavenumbers are with the slab held still, so by the reduced mass the stretch of a bond to one of its atoms is too low, by up to about half where that atom is much the lighter. Reactants and products are each at their lowest found, and apart, from runs that aren't among those timed here. For a metal complex that any cycle doses, a whole silane, H2, O2, O3 and N2O, that is only among the forms in which it lands from the gas. Atoms count as bonded within 1.22 times the sum of their covalent radii plus 0.1 Å, and hollows of different stacking aren't told apart.", "search": "The learned potential PET-MAD began 18 scans and 40 guesses with the bonds half made, and refined the lowest, which it also tried at 24 other places. Another learned potential climbed from 32 copies of the lowest tops. DFT tried 3 of the lowest paths, and a lower one may exist. Moves between sites and conformers are taken to be faster than the step. One calculator jumped between all these structures, which is the likely cause of any warning on its trajectory's energy.", "known_errors": ["Against 15 barriers of small molecules on Ru, Rh, Ir and NiAl, derived from measurements (three are those of functionals that match molecular beams, one of them RPBE), the mean absolute error was 0.41 eV (46% of the mean size) in rev-vdW-DF2, 0.50 (55%) in r²SCAN+rVV10, 0.35 (39%) in optB88-vdW and 0.16 (18%) in RPBE. On average rev-vdW-DF2 put the 7 from the gas 0.56 eV (77%) too low, the 5 splittings on the surface 0.29 eV (31%) too low and the 3 recombinations 0.28 eV (22%) too high. In rev-vdW-DF2, 29 differences between them of over 0.2 eV (0.87 on average) were 58% off, and 86% had the right sign. So rev-vdW-DF2 missed our pass mark (0.2 eV and 25%, with differences under 50% off and 85% right in sign). RPBE met it. Trends between faces are barely tested. No measured case had a halogen, a precursor or a large ligand, or was on Mo or a silicide.", "A random 162 steps were searched again on PET-MAD alone, about three times as hard and from another seed. In rev-vdW-DF2 its top was over 0.1 eV lower (about 14% of a typical barrier) in 24, and that much higher in 11. Only 10 of the lower ones were converged saddles that lead to the products, and those were at most 0.5 eV lower.", "As a test of the program alone, VASP made r²SCAN+rVV10 single points on the same structures for 1099 steps of smaller fragments without spin. Its barriers differed from our DFT code's by a mean 0.004 eV (0.6% of their mean size), and by at most 0.03."], "outcome": "The top is a saddle that was converged on DFT's forces, with a negative curvature along its mode. DFT relaxations from its two sides gave the structures before and after it. Those could stop at 0.05 eV/Å, so either may be a shelf and no true minimum. It's the highest point of a path of several stages, not all of which DFT followed.", "top_above_the_reactants_eV": {"rev-vdW-DF2": 0.9, "r²SCAN+rVV10": 0.84, "optB88-vdW": 0.99, "RPBE": 1.06, "range": "0.22 eV, 23% of their mean size (0.15 eV without RPBE)"}, "reaction_energy_eV": {"rev-vdW-DF2": -0.3, "r²SCAN+rVV10": -0.42, "optB88-vdW": -0.24, "RPBE": -0.28, "range": "0.18 eV, 58% of their mean size (0.18 eV without RPBE)", "signs": "agree"}, "rates": {"about": "By transition-state theory, at kT/h over the highest in free energy of the top and the two sides, with no tunnelling, diffusion or count of equivalent paths. Where two fragments meet, a constant is per site, and is to be multiplied by both coverages. The adsorbate's atoms vibrate harmonically on a rigid slab, with imaginary modes and those under 50 cm⁻¹ raised to that, which understates the entropy of what is loosely bound.", "°C": [200, 300, 400], "forward": {"rev-vdW-DF2_zero_point_change_to_the_top_eV": 0.05, "rev-vdW-DF2_prefactor_over_the_top_at_300_°C_per_s": "1.2e+10", "log10_rate_constant_per_s": {"rev-vdW-DF2": [0.1, 1.7, 2.8], "r²SCAN+rVV10": [0.8, 2.2, 3.2], "optB88-vdW": [-0.8, 0.9, 2.1], "RPBE": [-1.6, 0.3, 1.6], "range": [2.4, 1.9, 1.6], "range_without_RPBE": [1.6, 1.3, 1.1]}}, "backward": {"rev-vdW-DF2_zero_point_change_to_the_top_eV": -0.13, "rev-vdW-DF2_prefactor_over_the_top_at_300_°C_per_s": "5.8e+12", "log10_rate_constant_per_s": {"rev-vdW-DF2": [1.3, 3.3, 4.8], "r²SCAN+rVV10": [0.7, 2.8, 4.3], "optB88-vdW": [1.0, 3.1, 4.5], "RPBE": [-0.2, 2.1, 3.7], "range": [1.5, 1.2, 1.1], "range_without_RPBE": [0.6, 0.5, 0.5]}}}, "in_rev-vdW-DF2": {"apart": {"H2*": "no bond to the slab", "O*": "O to 2 Mo and 1 Si", "H*": "H to 2 Mo", "OH*": "O to 2 Mo"}, "along_the_path": {"before": {"eV_against_the_top_on_the_structures_mesh": -0.65, "parting_H1–H2_Å": 0.83, "forming_H1–O3_Å": 2.34, "bonded": "H to 1 Mo (×2); O to 2 Mo and 1 Si"}, "top": {"eV_against_the_top_on_the_structures_mesh": 0.0, "parting_H1–H2_Å": 1.13, "forming_H1–O3_Å": 1.17, "bonded": "H to 1 Mo (×2); O to 2 Mo and 1 Si"}, "after": {"eV_against_the_top_on_the_structures_mesh": -0.25, "parting_H1–H2_Å": 2.5, "forming_H1–O3_Å": 0.98, "bonded": "H to 1 Mo; O to 2 Mo and 1 Si"}}, "at_the_top": {"bonds_to_the_slab_Å": {"H1–Mo(s)": [1.99], "H2–Mo(s)": [1.81], "O3–Si(s)": [1.77], "O3–Mo(s)": [2.18, 2.4]}, "own_bonds_Å": {"H1–O3": 1.17}, "bader_charge_e": -1.22, "bader_charges_e": {"H1": 0.42, "H2": -0.32, "O3": -1.33}, "work_function_eV": {"clean": 4.92, "with_it": 4.81}, "d_band_centre_of_the_bonded_atoms_when_clean_eV": -0.32, "largest_move_of_a_slab_atom_Å": 0.24, "wavenumbers_cm-1": "992i 261 352 456 536 983 1069 1460 1710", "structure_Å": "H1 0.00 0.00 0.83; H2 0.30 -1.09 0.94; O3 0.02 1.03 0.27; Mo(s) -0.12 -1.11 -0.82; Si(s) -1.10 1.80 -0.87; Mo(s) 1.82 1.12 -0.97"}}, "run_times": ["a search for a fragment's poses with the learned potential PET-MAD (56 atoms): 132 s on 16 vCPUs (Intel Xeon).", "a search for a step's saddles with the learned potential PET-MAD (57 atoms): 1,232 s on 16 vCPUs (Intel Xeon).", "rev-vdW-DF2 search for a saddle and its ends in our DFT code, with the learned potential PET-MAD choosing the steps (57 atoms): 394 s on 16 vCPUs (AMD EPYC).", "rev-vdW-DF2 relaxation of a slab in our DFT code (54 atoms): 20 s on 16 vCPUs (AMD EPYC).", "rev-vdW-DF2 single point on a slab in our DFT code, with a search for lower electronic states, 3 runs (54 to 57 atoms): 17 to 177 s each on 16 vCPUs (AMD EPYC, Intel Xeon).", "r²SCAN+rVV10 single point on a slab in our DFT code, with a search for lower electronic states, 2 runs (54 to 57 atoms): 51 to 103 s each on 16 vCPUs (AMD EPYC).", "optB88-vdW single point on a slab in our DFT code, with a search for lower electronic states, 2 runs (54 to 57 atoms): 41 to 63 s each on 16 vCPUs (Intel Xeon).", "RPBE single point on a slab in our DFT code, with a search for lower electronic states, 2 runs (54 to 57 atoms): 27 to 41 s each on 16 vCPUs (AMD EPYC, Intel Xeon).", "searches for saddles and their ends with a learned potential, and not DFT (57 atoms): 18 s on one shared H100.", "rev-vdW-DF2 force constants of an adsorbate by finite differences in our DFT code (57 atoms): 203 s on 16 vCPUs (AMD EPYC)."]}